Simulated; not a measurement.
{"formula": "Li2Cu2NpSe4", "space_group": "C2/m", "property": "electric field gradients and quadrupole couplings", "method": {"name": "r²SCAN", "program": "dft", "known_error": "In our tests on 74 crystals, none a known magnet or with a U, 83 quadrupole couplings lay typically 10% from the measured ones, but small ones can be far off, and in four salts with nearly degenerate d orbitals Fe's Mössbauer splittings were mostly 1.6 to 3 times too large."}, "notes": ["The gradients are for atoms at rest. Vzz is the tensor's principal value of largest size. A coupling is the size of eQVzz/h, for the isotope's tabulated quadrupole moment Q (Stone, IAEA, INDC(NDS)-0833, 2021). A site's number counts its element's sites in the structure's order.", "Spin–orbit coupling is left out, which can move the gradients at and beside Np. In our tests it moved some heavy elements' by next to nothing, and Bi's in Bi₂Se₃ by over half.", "The gradients are those of the magnetic state, whose order, uneven filling of the orbitals or slight distortion can give a site a gradient or an asymmetry that the structure's symmetry forbids. Where it makes a site's atoms differ, the largest is given. An NQR line leaves out the hyperfine field of that order, which would split it.", "The remaining notes are on the crystal's structure and ground state.", "A partly filled 5f shell has several states in r²SCAN, and a calculation can end in one that is up to 0.1 eV per atom above the lowest, with another gap and another ranking of the magnetic orders.", "The ground state's moments on neptunium are the spins alone, without the orbital moments that spin–orbit coupling brings. The real moments on neptunium, and their order, may be quite different, or they may vanish.", "r²SCAN puts the filled 5f levels of neptunium too high and the empty ones too low, so the real gap may be much wider than r²SCAN's.", "The ground state's two gaps alone don't show whether spin–orbit coupling has inverted the bands.", "With spin–orbit coupling a gap in r²SCAN is usually too narrow, unless the bands are inverted, so it needn't be nearer the real one than the gap without.", "r²SCAN can choose the wrong magnetic order, or give one to a crystal that really has none."], "caution": "Some of these results are doubtful; see the notes after them.", "structure": {"cell": {"a": 14.657, "b": 3.935, "c": 7.702, "beta": 121.86}, "sites": [["Li", "4i", 0.1388, 0, 0.561], ["Cu", "4i", 0.318, 0, 0.0187], ["Np", "2a", 0, 0, 0], ["Se", "4i", 0.2267, 0, 0.2135], ["Se", "4i", 0.491, 0, 0.7257]], "relaxed_in": "r²SCAN", "starting_structure": "a calculated one from the Alexandria database"}, "values": {"sites": {"Li": {"Vzz_1e21_V_per_m2": 0.146, "asymmetry": 0.07, "isotope": "7Li", "quadrupole_coupling_size_MHz": 0.142, "highest_NQR_line_MHz": 0.071}, "Cu": {"Vzz_1e21_V_per_m2": -0.91, "asymmetry": 0.99, "isotope": "63Cu", "quadrupole_coupling_size_MHz": 4.85, "highest_NQR_line_MHz": 2.8}, "Np": {"Vzz_1e21_V_per_m2": null}, "Se1": {"Vzz_1e21_V_per_m2": -9.27, "asymmetry": 0.65}, "Se2": {"Vzz_1e21_V_per_m2": 8.93, "asymmetry": 0.19}}}, "ground_state": {"method": "r²SCAN", "program": "dft", "energy_above_hull_meV_per_atom": 13, "magnetic_order": "antiferromagnetic", "kind_of_order_is_decided_in_this_method": false}, "notes_on_the_results": {"notes": ["In 10²¹ V/m², Vzz comes out as +1.23 (asymmetry 0.98) at Np. That isn't given as a value, since the f shell may be partly filled, and this calculation can't be relied on for which of its orbitals are filled.", "By Löwdin's projections, Cu's d orbitals hold 9.79 electrons, and dxy + dx²−y² − (dxz + dyz)/2 − dz² is −0.04, with z along the axis of Vzz. These counts move charge from anions to cations, so they compare only between sites with like neighbours, and to about 0.03 electron. A positive imbalance makes Vzz more positive, but uneven p orbitals, which aren't counted, often outweigh it.", "Where the asymmetry is near 1, Vzz's sign and axis say little.", "The remaining notes are on the crystal's structure and ground state.", "The magnetic order is undecided, since the states that were compared may fill their orbitals differently."]}, "run_times": {"this_property": ["r²SCAN single point with electric field gradients (18 atoms, 135 k-points, spin-polarised): 8.6 min on 16 vCPUs (Intel Xeon).", "r²SCAN single point (18 atoms, 135 k-points, spin-polarised): 13 min on 16 vCPUs (Intel Xeon).", "Together these used 5.8 vCPU-hours."]}}